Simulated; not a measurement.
{"material": "amorphous SiO₂/largely crystalline HfO₂ with an oxide layer of Bi", "family": "dipole layers between amorphous silica and largely crystalline hafnia", "design": {"dopant": "Bi", "codopant": null, "share": 50}, "added_cations_1e14_per_cm2": {"Bi": 7.26}, "method": "Learned potentials made this structure. NEP89 quenched the two films, and PET-MAD relaxed them, and then, with every mass set to 25 u, melted the middle of the stack at 5000 K, held it at 3200 K for 4.5 ps, cooled it to 1400 K in 9 ps and then to 100 K, and relaxed it. r²SCAN at 500 eV (PAW, Γ point, dipole correction) then relaxed it for up to 12 steps, towards 0.12 eV/Å. Atoms tagged 0 stayed where the potentials put them, and those tagged 2 moved as one body. The undoped stacks' and crystalline oxides' values were calculated beforehand in the DFT code, with the same PAW files. A threshold shift is the vacuum step of a blank, which is the same stack with a layer of HfO₂, less this stack's.", "check_against_measurements": "This method missed its check: for six elements, differences between mean shifts were 0.32 V off, where 0.25 was allowed and predicting no change gives 0.44. That supports a large change's direction, and not its size. The other quantities are unchecked. No measured shift was compared for Bi.", "limits": "There is no silicon channel, gate metal or fixed charge, and the layer was put at the interface by hand. The potentials have no explicit long-range electrostatics. PET-MAD's energies favour large dipoles more than r²SCAN's do, so it probably exaggerates differences between layers. The slab's free faces can set its gap. The melt's height is fixed by an assumed volume for each oxide, which the added thickness mostly repeats.", "note": "This is one small glass. Its step scatters from glass to glass by 0.6 to 1.2 V, depending on the layer, so only the mean of many is a prediction. A state's shares are as the DFT code divides it among the atoms, and another division would give other shares.", "zero_of_the_shifts": "The blank only adds HfO₂ to HfO₂, which should shift nothing, yet its vacuum step lies 0.26 ± 0.05 V from that of the stack with no layer, for an unknown cause. So the zero of these shifts is unsure by about that much, and those from the blank were mostly more negative than the measured ones.", "threshold_shift_of_all_cells_V": {"mean": -0.673, "standard_error": 0.064, "cells": 128, "mean_from_the_stack_with_no_layer": -0.408}, "r2SCAN": {"vacuum_step_hafnia_less_silica_eV": -1.532, "slab_gap_eV": 3.589, "highest_filled_state_shares": {"O": 0.8, "Si": 0.02, "Hf": 0.02, "Bi": 0.16}, "lowest_empty_state_shares": {"O": 0.44, "Si": 0.01, "Hf": 0.1, "Bi": 0.45}, "threshold_shift_V": 0.525, "largest_force_left_eV_per_angstrom": 0.084, "dopants": {"Bi": {"effective_coordination_number": 4.08, "oxygen_bond_angstrom": 2.224, "share_of_its_oxygens_on_Si": 0.31, "share_of_its_oxygens_on_Hf": 0.72}}, "Si_O_Si_bridges": 44, "oxygens_on_one_Si": 9, "O_O_bonds": 0}, "structure_from_the_learned_potentials": {"cell_angstrom": [10.5, 10.5, 30.0], "elements": "O Si O Si O O O O O O Si O Si O O O O Si O Si O O O Si O O Si O O O O Si Si Si O O Si O Si O O O O O O O Si Si Si O Si O Si Si O Si O O O O Si O Si Si O O O O O O Si O O Hf O O Hf Hf Hf Hf O Hf O O Hf O Hf Hf Hf Hf O Hf O O O Hf O O Hf Hf O O O O O O O O O O O Hf Hf O O O O O Hf O Hf Hf O Hf Hf O O O Hf O O O O O O O Hf O O O O O O O O Bi O Bi O O O O O Bi Bi O Bi O Bi Bi O O Bi O", "tags": "01110011101001001010010001100110000011100011000111010000011110111111101121121222211212222111122112211222212212121121222121121112222112111112121111111111111111111111", "positions_angstrom": [[3.092, 1.121, 7.77], [1.832, 10.006, 11.544], [5.303, 5.667, 10.036], [8.127, 8.167, 14.334], [2.183, 6.984, 5.978], [3.866, 6.94, 8.019], [1.719, 2.33, 9.648], [2.979, 0.064, 12.67], [6.367, 10.447, 12.081], [9.058, 6.115, 8.688], [7.386, 10.327, 10.832], [5.565, 9.463, 7.611], [1.804, 0.98, 8.735], [0.284, 5.227, 10.198], [3.583, 2.873, 5.956], [0.832, 9.074, 6.617], [9.758, 2.383, 10.359], [8.568, 6.41, 7.177], [1.976, 10.249, 9.856], [7.041, 9.083, 8.173], [3.903, 4.361, 8.253], [0.638, 9.136, 12.325], [1.005, 6.893, 8.29], [4.42, 4.039, 6.738], [9.868, 6.897, 6.288], [6.635, 5.397, 12.403], [2.712, 6.78, 11.622], [9.535, 0.22, 5.609], [8.294, 2.97, 8.238], [2.105, 2.009, 14.44], [2.628, 10.208, 18.794], [8.001, 0.454, 6.142], [0.483, 0.132, 6.344], [3.167, 1.306, 6.164], [6.786, 10.088, 5.404], [8.024, 4.979, 6.555], [0.343, 5.018, 11.77], [4.077, 6.206, 12.381], [7.87, 4.324, 12.305], [7.524, 7.674, 7.419], [7.779, 2.079, 5.963], [0.487, 0.898, 7.79], [7.055, 9.148, 9.754], [10.034, 7.746, 10.468], [7.997, 10.326, 7.671], [5.934, 3.531, 6.945], [3.774, 6.914, 6.375], [8.272, 2.576, 9.819], [0.748, 2.278, 10.947], [2.786, 8.379, 11.483], [7.532, 3.424, 6.887], [1.393, 6.12, 12.408], [3.947, 5.738, 9.126], [5.308, 9.598, 6.014], [4.627, 8.132, 5.663], [0.841, 7.464, 6.766], [4.285, 0.281, 5.597], [2.765, 6.011, 10.188], [7.395, 1.245, 10.05], [4.438, 0.582, 14.745], [2.857, 0.594, 14.217], [4.343, 5.45, 5.91], [10.39, 6.572, 9.423], [5.535, 6.228, 11.545], [7.659, 3.696, 10.832], [9.361, 5.032, 12.427], [1.012, 3.548, 11.972], [5.968, 7.748, 11.505], [0.938, 0.955, 11.78], [1.712, 0.873, 5.532], [9.708, 8.673, 11.776], [0.015, 8.171, 16.852], [3.811, 3.111, 22.59], [4.417, 3.504, 17.204], [7.919, 8.231, 20.886], [9.012, 8.358, 24.544], [9.598, 6.335, 16.953], [10.308, 3.107, 24.172], [2.397, 8.359, 23.071], [5.06, 3.107, 24.174], [6.532, 10.107, 22.782], [6.898, 1.283, 18.87], [2.691, 1.308, 20.825], [9.061, 6.606, 22.586], [9.306, 10.158, 20.514], [9.011, 1.36, 24.544], [10.308, 6.606, 24.172], [10.31, 10.106, 24.173], [7.645, 1.357, 23.068], [9.379, 6.505, 20.448], [2.168, 9.979, 15.204], [1.657, 4.9, 19.454], [8.612, 9.626, 14.844], [9.06, 10.106, 22.587], [3.762, 8.36, 24.548], [6.98, 4.749, 18.752], [5.889, 3.065, 15.721], [3.762, 4.864, 24.548], [2.396, 4.86, 23.072], [4.047, 6.657, 20.536], [0.249, 4.628, 16.358], [0.952, 4.857, 24.594], [3.762, 1.36, 24.547], [9.012, 4.859, 24.545], [1.283, 6.609, 22.783], [6.516, 8.117, 14.323], [9.062, 3.107, 22.586], [6.205, 8.356, 24.592], [0.044, 1.182, 20.251], [6.534, 3.107, 22.783], [5.376, 0.243, 19.49], [5.06, 10.106, 24.173], [9.774, 2.988, 17.163], [5.076, 8.436, 20.582], [6.204, 1.357, 24.595], [5.83, 3.077, 18.774], [1.283, 3.107, 22.785], [1.283, 10.109, 22.784], [7.646, 4.857, 23.069], [8.876, 1.874, 15.852], [2.395, 1.358, 23.073], [3.772, 10.098, 20.51], [10.366, 8.407, 20.242], [7.645, 8.358, 23.069], [1.95, 1.687, 18.888], [8.028, 4.768, 20.678], [8.204, 4.651, 16.892], [3.811, 10.108, 22.589], [5.059, 6.606, 24.172], [6.532, 6.607, 22.782], [3.812, 6.61, 22.588], [7.948, 1.403, 20.883], [3.336, 4.414, 15.811], [0.954, 8.358, 24.596], [2.911, 6.47, 18.868], [5.633, 5.222, 17.251], [9.497, 3.038, 20.532], [5.803, 6.089, 19.746], [8.421, 2.891, 18.745], [0.954, 1.356, 24.596], [2.795, 5.046, 21.024], [6.204, 4.856, 24.594], [8.204, 10.168, 18.871], [0.578, 1.406, 17.36], [0.233, 6.23, 18.756], [1.756, 4.061, 14.622], [0.428, 3.302, 18.989], [4.398, 10.326, 16.762], [8.282, 6.573, 18.624], [8.559, 6.929, 15.35], [8.877, 9.99, 11.355], [0.059, 4.871, 20.884], [3.555, 1.611, 17.328], [5.094, 8.986, 12.916], [6.655, 8.253, 19.182], [8.877, 7.859, 12.907], [6.673, 5.017, 15.295], [2.899, 3.534, 18.638], [1.474, 8.225, 18.749], [0.017, 10.162, 15.847], [2.626, 8.335, 20.891], [6.376, 0.722, 16.946], [7.066, 1.442, 14.833], [7.685, 3.454, 13.659]]}, "structure_after_r2SCAN": {"cell_angstrom": [10.5, 10.5, 30.0], "elements": "O Si O Si O O O O O O Si O Si O O O O Si O Si O O O Si O O Si O O O O Si Si Si O O Si O Si O O O O O O O Si Si Si O Si O Si Si O Si O O O O Si O Si Si O O O O O O Si O O Hf O O Hf Hf Hf Hf O Hf O O Hf O Hf Hf Hf Hf O Hf O O O Hf O O Hf Hf O O O O O O O O O O O Hf Hf O O O O O Hf O Hf Hf O Hf Hf O O O Hf O O O O O O O Hf O O O O O O O O Bi O Bi O O O O O Bi Bi O Bi O Bi Bi O O Bi O", "tags": "01110011101001001010010001100110000011100011000111010000011110111111101121121222211212222111122112211222212212121121222121121112222112111112121111111111111111111111", "positions_angstrom": [[3.092, 1.121, 7.77], [1.969, 10.027, 11.539], [5.3, 5.661, 10.038], [8.371, 8.242, 14.382], [2.183, 6.984, 5.978], [3.866, 6.94, 8.019], [1.716, 2.331, 9.655], [3.234, 0.083, 12.55], [6.585, 10.343, 12.126], [9.058, 6.115, 8.688], [7.501, 10.297, 10.8], [5.565, 9.463, 7.611], [1.804, 0.98, 8.735], [0.332, 5.178, 10.153], [3.583, 2.873, 5.956], [0.832, 9.074, 6.617], [9.775, 2.289, 10.404], [8.568, 6.41, 7.177], [1.995, 10.255, 9.853], [7.041, 9.083, 8.173], [3.903, 4.361, 8.253], [0.748, 9.186, 12.351], [1.005, 6.893, 8.29], [4.42, 4.039, 6.738], [9.868, 6.897, 6.288], [6.574, 5.186, 12.41], [2.736, 6.801, 11.601], [9.535, 0.22, 5.609], [8.294, 2.97, 8.238], [2.606, 2.087, 14.337], [3.317, 10.154, 18.544], [8.001, 0.454, 6.142], [0.483, 0.132, 6.344], [3.167, 1.306, 6.164], [6.786, 10.088, 5.404], [8.024, 4.979, 6.555], [0.355, 5.048, 11.741], [4.088, 6.191, 12.376], [7.95, 4.309, 12.172], [7.524, 7.674, 7.419], [7.779, 2.079, 5.963], [0.487, 0.898, 7.79], [7.066, 9.126, 9.757], [10.155, 7.702, 10.496], [7.997, 10.326, 7.671], [5.934, 3.531, 6.945], [3.774, 6.914, 6.375], [8.318, 2.543, 9.794], [0.778, 2.273, 10.983], [2.85, 8.388, 11.464], [7.532, 3.424, 6.887], [1.408, 6.152, 12.376], [3.947, 5.738, 9.126], [5.308, 9.598, 6.014], [4.627, 8.132, 5.663], [0.841, 7.464, 6.766], [4.285, 0.281, 5.597], [2.771, 6.01, 10.185], [7.414, 1.237, 10.069], [4.951, 0.637, 14.484], [3.336, 0.668, 14.079], [4.343, 5.45, 5.91], [10.409, 6.536, 9.415], [5.561, 6.143, 11.565], [7.723, 3.755, 10.687], [9.341, 5.192, 12.299], [0.963, 3.564, 12.006], [6.154, 7.609, 11.592], [1.112, 0.998, 11.854], [1.712, 0.873, 5.532], [9.84, 8.7, 11.745], [0.621, 8.168, 16.539], [4.611, 3.083, 22.325], [5.063, 3.454, 17.077], [8.695, 8.219, 20.617], [9.812, 8.33, 24.28], [10.23, 6.328, 16.682], [11.109, 3.078, 23.908], [3.197, 8.331, 22.807], [5.861, 3.079, 23.91], [7.332, 10.079, 22.518], [7.579, 1.255, 18.61], [3.4, 1.259, 20.571], [9.861, 6.578, 22.322], [10.036, 10.132, 20.238], [9.812, 1.332, 24.28], [11.108, 6.578, 23.908], [11.11, 10.078, 23.909], [8.446, 1.329, 22.804], [10.135, 6.496, 20.174], [2.776, 10.043, 15.139], [2.378, 4.877, 19.198], [8.91, 9.663, 14.909], [9.861, 10.078, 22.322], [4.563, 8.332, 24.283], [7.681, 4.706, 18.556], [6.494, 3.009, 15.62], [4.562, 4.836, 24.284], [3.196, 4.832, 22.808], [4.768, 6.644, 20.269], [0.877, 4.605, 15.964], [1.753, 4.829, 24.33], [4.562, 1.332, 24.282], [9.812, 4.83, 24.281], [2.084, 6.581, 22.519], [6.751, 8.206, 14.456], [9.862, 3.079, 22.322], [7.005, 8.328, 24.328], [0.781, 1.158, 19.974], [7.334, 3.078, 22.519], [6.084, 0.251, 19.301], [5.86, 10.078, 23.909], [10.424, 2.96, 16.872], [5.821, 8.421, 20.277], [7.004, 1.329, 24.331], [6.519, 3.052, 18.602], [2.083, 3.079, 22.521], [2.083, 10.081, 22.52], [8.447, 4.829, 22.804], [9.474, 1.865, 15.594], [3.196, 1.33, 22.808], [4.483, 10.054, 20.257], [11.126, 8.397, 19.883], [8.446, 8.33, 22.805], [2.585, 1.615, 18.67], [8.789, 4.737, 20.431], [8.89, 4.608, 16.691], [4.611, 10.08, 22.324], [5.86, 6.578, 23.908], [7.332, 6.578, 22.517], [4.612, 6.582, 22.324], [8.716, 1.367, 20.632], [3.977, 4.459, 15.746], [1.754, 8.329, 24.332], [3.629, 6.432, 18.592], [6.295, 5.206, 17.11], [10.219, 3.018, 20.249], [6.547, 6.065, 19.555], [9.11, 2.834, 18.489], [1.754, 1.328, 24.332], [3.538, 5.034, 20.758], [7.004, 4.828, 24.33], [8.905, 10.14, 18.612], [1.125, 1.262, 17.142], [0.944, 6.192, 18.425], [2.496, 4.184, 14.397], [1.108, 3.296, 18.663], [4.958, 10.286, 16.495], [8.994, 6.547, 18.393], [8.917, 6.99, 15.318], [9.039, 9.991, 11.2], [0.81, 4.856, 20.606], [4.161, 1.585, 17.089], [5.314, 8.912, 12.965], [7.404, 8.237, 18.892], [8.967, 7.96, 12.886], [7.241, 4.97, 15.166], [3.587, 3.437, 18.519], [2.178, 8.178, 18.346], [0.531, 10.205, 15.555], [3.374, 8.292, 20.636], [6.958, 0.678, 16.75], [7.611, 1.378, 14.632], [8.022, 3.336, 13.446]]}, "run_times": ["melt and quench of 2 cells with the learned potential PET-MAD, 64 runs (164 atoms): 2,056 to 6,137 s each on 4 vCPUs (AMD EPYC, Intel Xeon).", "r²SCAN relaxation, 128 runs (164 atoms): 102 to 1,683 s each on 16 vCPUs (AMD EPYC, Intel Xeon).", "HSE06 single point, 4 runs (164 atoms): 392 to 1,036 s each on 16 vCPUs (AMD EPYC, Intel Xeon)."]}